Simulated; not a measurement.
{"formula": "K2PdI2Br2", "space_group": "Pmm2", "property": "Bader charges", "method": {"name": "r²SCAN+rVV10, with Bader's analysis of the density", "program": "our DFT code", "known_error": "In our tests on over 100 crystals, our DFT code's and VASP's mean charges of an element differed by 0.01 e in the median, and by about 0.3 e at most, in perchlorates, where our DFT code's match a calculation with all the electrons."}, "notes": ["A Bader charge is not an oxidation state: in a salt it's usually smaller, and in an alloy it also counts how the atoms share the space.", "Our own script averages the atoms' charges, and gives any maximum of the density on a bond between two like atoms of a non-metal or metalloid to those atoms.", "The values leave out spin–orbit coupling."], "caution": "The crystal's structure or ground state is in some doubt; see the notes after the results.", "structure": {"cell": {"a": 4.352, "b": 7.659, "c": 7.651}, "sites": [["K", "1a", 0, 0, 0], ["K", "1b", 0, 0.5, 0.4362], ["Pd", "1c", 0.5, 0, 0.4678], ["I", "2h", 0.5, 0.2394, 0.7084], ["Br", "2h", 0.5, 0.2309, 0.237]], "relaxed_in": "r²SCAN+rVV10", "starting_structure": "a calculated one from the Open Quantum Materials Database"}, "values": {"mean_charges_e": {"K": 0.84, "Pd": 0.29, "I": -0.4, "Br": -0.58}, "mean_basin_volumes_Å3": {"K": 21.8, "Pd": 24.2, "I": 47.4, "Br": 38.7}}, "ground_state": {"method": "r²SCAN+rVV10", "program": "our DFT code", "energy_above_hull_meV_per_atom": 64, "magnetic_order": "none"}, "notes_on_the_results": {"notes": ["The basins leave out 6% of the cell, where the density is under 0.001 electrons per bohr³.", "The remaining notes are on the crystal's structure and ground state.", "In our tests on compounds of Rh, Ir, Pd, Pt or Au with oxygen or a halogen, so narrow a gap in r²SCAN+rVV10 was typically 45 to 65% narrower than HSE06's, which may itself be too wide."]}, "run_times": {"this_property": ["Our DFT code, r²SCAN+rVV10 single point with Bader charges (7 atoms, 160 k-points): 43 s on 4 vCPUs (Intel Xeon)."]}}